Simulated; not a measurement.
{"formula": "Nb2RuAu", "space_group": "P4/mmm", "property": "optical response and colour of a metal", "method": {"name": "r²SCAN", "program": "dft", "known_error": "In our tests on 21 metals, its reflectance near 633 nm missed the measured one by 4 percentage points in the median, but by 19 to 28 in copper, TiN and AuAl₂, and in an earlier test by 38 in VN."}, "notes": ["The spectrum is that of independent particles, without local fields or spin–orbit coupling. The free electrons' damping isn't calculated, but taken as 0.1 eV. The transitions between bands are smeared by 0.1 eV, and their lifetimes, which would smooth peaks and dips, are left out.", "A reflectance is a flat surface's at normal incidence, and the colour is that of its mirror reflection in daylight. They and ε are means over polarisations. The film is free-standing and has that mean ε, and the sunlight is AM1.5G. The sphere is far smaller than the wavelength, and a value for a range is a mean over photon energy.", "r²SCAN puts the filled d bands of Au too high, so any transitions from them begin too low, in a true metal by some tenths of an eV.", "The lowest plasmon is taken as the first energy at which ε₁ rises through zero with an ε₂ under 2, or under 5 if that zero is sharp. The strongest peak of energy loss can lie far higher. Over 8 eV ε₁ often grazes zero, so the plasmon can be many eV wide, and another zero could have counted. Its energy hasn't been tested against measurement."], "structure": {"cell": {"a": 4.023, "c": 4.028}, "sites": [["Nb", "2e", 0, 0.5, 0.5], ["Ru", "1a", 0, 0, 0], ["Au", "1c", 0.5, 0.5, 0]], "relaxed_in": "r²SCAN", "starting_structure": "a calculated one from the Alexandria database"}, "values": {"unscreened_plasma_energy_of_free_electrons_eV": 6.26, "polarisation_of_plasmon_and_onset": "none, as they are those of the mean ε", "lowest_plasmon_eV": 13.01, "interband_onset_eV": null, "reflectance_percent": {"450 nm": 57, "550 nm": 63, "633 nm": 64, "650 nm": 63}, "permittivity_at_633_nm": {"ε1": -4.8, "ε2": 33}, "interband_ε2": {"0.5 eV": 77, "0.75 eV": 56, "1 eV": 29, "1.25 eV": 33, "1.5 eV": 34, "2 eV": 32, "3 eV": 21, "5 eV": 11}, "plasmonic_quality_−ε1/ε2_at_633_nm": 0.15, "colour_CIELAB": {"L*": 83, "a*": 0, "b*": 4, "C*": 4}, "sunlight_absorbed_by_an_opaque_piece_percent": 34, "daylight_through_a_10_nm_film_percent": 15, "width_of_hyperbolic_range_eV": 0.0, "absorption_of_a_small_sphere_in_water_um2_per_um3": {"400 to 700 nm": 11, "700 to 1350 nm": 4.0}, "mean_interband_ε2_from_800_to_2500_nm": 44}, "ground_state": {"method": "r²SCAN", "program": "dft", "energy_above_hull_meV_per_atom": 49, "magnetic_order": "none"}, "notes_on_the_results": {"notes": ["With the transitions between bands, the lowest plasmon lies at 13.01 eV, where the mean ε₁ rises through zero and ε₂, with the free electrons' part, is 1.7. By axis, the lowest plasmons are: none under 8 eV across c and 6.74 eV (a zero at 2.73 eV is too damped) along c.", "The mean ε₂ of the transitions between bands is already over 1 at 0.3 eV, the lowest energy that is looked at, so no onset is given. A clear window, in which it stays under 1 just above the plasmon, is looked for only where the plasmon lies under 5 eV.", "At 633 nm, depending on the polarisation, it reflects 65% across c and 61% along c, a contrast of 5 points by the unrounded values.", "The absorption of a small sphere of it in water has no strong, clear peak between 0.5 and 5 eV, but rises to 51 μm² per μm³ by 5 eV. The sphere's plasmon needs ε₁ near −3.5 and a small ε₂.", "From 6.75 eV to 7.18 eV, ε₁ is negative for one polarisation and positive for another, and that is the widest of several such stretches. But to count as hyperbolic it has to be larger in size than ε₂ in both, and no such range is 0.05 eV wide. Within that stretch it comes nearest at 6.92 eV, where ε is −2.8 + 4.8i across c and 1.2 + 5.8i along c."]}, "run_times": {"this_property": ["r²SCAN single point with independent-particle optics (4 atoms, 896 k-points, 448-point k-mesh for the optics, 68 bands, k·p interpolation between the k-points): 32 s on 4 vCPUs (AMD EPYC)."]}}